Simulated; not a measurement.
{"property": "hyperfine couplings of a paramagnetic defect, as ESR and ENDOR would see them", "host": "β-Si₃N₄", "formula": "Si3N4", "defect": "C on a site of N next to a vacancy of N", "symbol": "C_N–v_N", "charge": 1, "spin_S": "1/2", "lies_on": "site 2 of N's 2 kinds (3 Si at a mean 1.74 Å in the crystal) and site 2 of N's 2 kinds (3 Si at a mean 1.74 Å in the crystal)", "method": "Every coupling is calculated by DFT, and not measured, in the plane-wave PAW program VASP 6.6.1 (a patched build), with the tensors as in Szász, Hornos, Marsman and Gali (Phys. Rev. B 88, 075202). Each is under its method's name: the screened hybrid HSE06; DD-PBE0, an unscreened hybrid with a share of 1/ε∞ = 0.248 of exact exchange (with ε∞ from r²SCAN in our DFT code); the meta-GGA r²SCAN; or the GGA PBEsol. With less exact exchange a trapped carrier tends to spread further. The cell has 168 sites, on r²SCAN's lattice from our DFT code, with the Γ point alone, a cutoff of 400 eV and the PAW files C, N and Si_GW. The starting structure and the spin came from an earlier search over sites, shapes and spins, in r²SCAN and HSE06 in our DFT code. HSE06 relaxed it at that spin, aiming at forces under 0.05 eV/Å. Each method was then made self-consistent at that one structure and spin, from HSE06's orbitals. The contact term includes VASP's perturbative term for the core's polarisation at C and N, which VASP finds with a GGA's potential in every method. It leaves out the frozen core's polarisation at Si. The calculation is scalar-relativistic, with no spin–orbit coupling, and so has no g shift and no orbital term. It has no vibrations either. Nuclear spins, moments and abundances are from EasySpin's table, after Stone (IAEA INDC(NDS)-0658 and 0650).", "lab_check": "For nuclei other than transition-metal guests' own, the method passed its check against 73 measured couplings of 45 centres: HSE06's median error in a coupling's size was 7%, with 65 within 30%. DD-PBE0's was 7%, r²SCAN's 10% and PBEsol's 19%. HSE06's median error in 16 measured quadrupole couplings' sizes was 8%, and 58 of 71 centres had the point group of their source's model. Signs weren't checked, and many of the measured values were read from abstracts or from others' tables. Another 8 measured centres have no finished calculation.", "known_error": "In tests in HSE06 on a few centres, the largest coupling of the atom with the most spin changed by up to 7% in a cell twice as large (5 centres, in SiC, AlN, Si₃N₄ and HfO₂), by up to 3% with a higher cutoff and finer grids (9 centres), and by under 1% when relaxed further (10). In the first two of those tests, weaker couplings changed by up to 11% and 6%. All of those were at the Γ point. For five more centres in smaller cells of InGaZnO₄, In₂O₃ and ZnO, three of them at a mean-value point, the higher cutoff and finer grids changed none by over 4%. In narrower gaps the spin reaches further, and the errors are larger: for Se⁺ in Si, in PBEsol, 512 sites on a mesh changed the nearest Si's coupling by about 20%, and a weaker one by over a factor of two. Each PAW file was tested on a few small radicals or free ions, against all-electron X2C in PySCF in the same functional, with the coupling's operator by our own code. Each isotope below has VASP's error in a for the worst test with s-like spin, and for the worst with pure p or d spin, whose a comes from polarisation alone, where there was such a test. Those errors are percentages of the all-electron HSE06 value, and a positive one lies on the side away from zero. With p or d spin, much of r²SCAN's and PBEsol's difference from HSE06 in a is this error in the core's treatment, so b and the atoms' spins compare the functionals more fairly. The field gradients weren't tested in that way. Quadrupole couplings of B, Zn, Ga, Ge and In may be somewhat off. Searching 61 defects again, with three times the random moves, found a lower state at 7 of their 183 stable charges (4%).", "definitions": "Couplings are for H = S·A·I, with the state's whole spin S, and include the sign of the isotope's magnetic moment. The isotropic part a is the contact term. The axial part b is half of the dipolar principal value of largest size, so an axial tensor has a + 2b along its axis and a − b across it. At g = 2, 28.0 MHz splits a line by 1 mT. Vzz is the electric field gradient's principal value of largest size, and η is |Vxx − Vyy|/|Vzz|. In the methods other than HSE06, b and Vzz are from the principal values whose axes lie nearest to HSE06's. An atom's spin is the net spin, in electrons, of all the space that is nearer to it than to any other atom, so a vacancy's is shared among its neighbours. The parts by angular momentum are those within its PAW sphere, which misses much of a diffuse orbital and can take in some of a neighbour's. Places are in Å from the defect's middle. They and the axes are in the Cartesian frame of the primitive cell below. A small v is a vacancy.", "notes": ["In the search this charge was never the lowest, at any Fermi level in the gap, so it would be seen only out of equilibrium, as after light or irradiation."], "structure_in_HSE06": {"in_words": "One C lies on a 3-fold site of N, with 3 Si at 1.82 to 1.85 Å. A 3-fold site of N is empty, 2.77 Å from the C. Of the host's other atoms, these have drawn together: Si–Si from 3.00 to 2.51 Å and Si–N from 3.11 to 1.93 Å.", "atoms_as_element_x_y_z_spin": ["C 0.00 -0.01 -1.38 0.78", "Si -0.03 1.02 0.16 0.01", "Si -0.02 0.99 2.71 0.00", "Si 0.17 -1.81 -1.48 0.02", "Si -0.04 0.97 -2.95 0.01", "Si 0.22 -2.63 1.39 0.00"]}, "spin_on_all_atoms_by_element": {"HSE06": {"C": 0.78, "N": 0.17, "Si": 0.05}, "DD-PBE0": {"C": 0.78, "N": 0.17, "Si": 0.05}, "r²SCAN": {"C": 0.77, "N": 0.2, "Si": 0.03}, "PBEsol": {"C": 0.7, "N": 0.25, "Si": 0.06}}, "isotopes": {"¹³C": {"I": "1/2", "γ/2π_MHz/T": 10.708, "natural_abundance_percent": 1.07, "tests_on_radicals": {"with s-like spin": {"all_electron_a_in_HSE06_MHz": 288, "VASP's_error_percent": {"HSE06": 1, "r²SCAN": 9, "PBEsol": 5}}, "with pure p spin": {"all_electron_a_in_HSE06_MHz": 83.2, "VASP's_error_percent": {"HSE06": 5, "r²SCAN": 40, "PBEsol": 19}}, "VASP's_error_in_b_in_HSE06_percent": 3}}, "²⁹Si": {"I": "1/2", "γ/2π_MHz/T": -8.465, "natural_abundance_percent": 4.6832, "tests_on_radicals": {"with s-like spin": {"all_electron_a_in_HSE06_MHz": -416, "VASP's_error_percent": {"HSE06": 1, "r²SCAN": -5, "PBEsol": 2}}, "with pure p spin": {"all_electron_a_in_HSE06_MHz": -145, "VASP's_error_percent": {"HSE06": 3, "r²SCAN": -15, "PBEsol": 8}}, "VASP's_error_in_b_in_HSE06_percent": -1}}, "¹⁴N": {"I": "1", "γ/2π_MHz/T": 3.078, "Q_barn": 0.02044, "natural_abundance_percent": 99.632, "tests_on_radicals": {"with s-like spin": {"all_electron_a_in_HSE06_MHz": 127, "VASP's_error_percent": {"HSE06": 2, "r²SCAN": 13, "PBEsol": 5}}, "with pure p spin": {"all_electron_a_in_HSE06_MHz": 26.2, "VASP's_error_percent": {"HSE06": 6, "r²SCAN": 67, "PBEsol": 22}}, "VASP's_error_in_b_in_HSE06_percent": 3}}}, "about_the_shells": "No symmetry was imposed on the runs. The approximate point group has those of the crystal's operations that keep the nearby atoms within 0.07 Å (0.2 Å in a flexible network, if its bonds match), and the main spins and their couplings within 15%, in HSE06 or on a mesh if one was run. Spins and tensors are averaged over it, since the supercell and its k-point often have less symmetry than the defect. Where they split like nuclei by more than that, the group found is too low. A shell is the nuclei of one element that lie about as far from the defect's middle and whose principal values match within about 5% of the largest, by symmetry or by chance. Its values are their mean, and its place, neighbours and axis are those of one of them. Only the defect's own atoms, those with the most spin and the most strongly coupled are given, and none that lies nearly as close to the defect's image in the next cell. The values are for one frozen structure, whose spin can be gathered on fewer atoms than ESR finds. A real centre that hops or tunnels between like distortions shows their average, and one on another of the host's sites may differ.", "approximate_point_group": "C1", "shells": [{"nucleus": "¹³C", "count": 1, "role": "the defect's own and the one with the most spin in HSE06", "place_Å": "0.00 -0.01 -1.38", "neighbours": "3 Si at 1.82 to 1.85 Å", "spin_on_each_atom": {"HSE06": 0.783, "DD-PBE0": 0.784, "r²SCAN": 0.771, "PBEsol": 0.696}, "spin_in_its_sphere_in_HSE06": {"s": 0.022, "p": 0.374}, "isotropic_a_MHz": {"HSE06": 65.0, "DD-PBE0": 64.6, "r²SCAN": 117, "PBEsol": 49.7}, "core's_part_of_a_in_HSE06_MHz": -76.6, "axial_b_MHz": {"HSE06": 66.7, "DD-PBE0": 66.8, "r²SCAN": 67.2, "PBEsol": 59.4}, "principal_values_in_HSE06_MHz": [198, -2.22, -1.28], "axis_of_b_in_HSE06": "1.00 0.04 0.00"}, {"nucleus": "²⁹Si", "count": 1, "place_Å": "-0.04 0.97 -2.95", "from_the_nearest_atom_with_the_most_spin_Å": 1.85, "neighbours": "3 N at 1.73 to 1.75 Å and 1 C at 1.85 Å", "spin_on_each_atom": {"HSE06": 0.013, "DD-PBE0": 0.013, "r²SCAN": 0.009, "PBEsol": 0.014}, "spin_in_its_sphere_in_HSE06": {"s": -0.004, "p": -0.006, "d": 0.008}, "isotropic_a_MHz": {"HSE06": 35.7, "DD-PBE0": 35.6, "r²SCAN": 35.9, "PBEsol": 28.4}, "axial_b_MHz": {"HSE06": -0.97, "DD-PBE0": -0.97, "r²SCAN": -0.98, "PBEsol": -0.89}, "principal_values_in_HSE06_MHz": [37.4, 35.8, 33.7]}, {"nucleus": "²⁹Si", "count": 1, "place_Å": "0.17 -1.81 -1.48", "from_the_nearest_atom_with_the_most_spin_Å": 1.82, "neighbours": "3 N at 1.73 to 1.75 Å and 1 C at 1.82 Å", "spin_on_each_atom": {"HSE06": 0.017, "DD-PBE0": 0.017, "r²SCAN": 0.013, "PBEsol": 0.019}, "spin_in_its_sphere_in_HSE06": {"s": -0.004, "p": -0.006, "d": 0.011}, "isotropic_a_MHz": {"HSE06": 35.3, "DD-PBE0": 35.2, "r²SCAN": 35.7, "PBEsol": 26.9}, "axial_b_MHz": {"HSE06": -1.08, "DD-PBE0": -1.07, "r²SCAN": -1.09, "PBEsol": -0.94}, "principal_values_in_HSE06_MHz": [37.2, 35.6, 33.2], "axis_of_b_in_HSE06": "0.94 0.34 0.07"}, {"nucleus": "²⁹Si", "count": 1, "place_Å": "-0.03 1.02 0.16", "from_the_nearest_atom_with_the_most_spin_Å": 1.85, "neighbours": "2 N at 1.74 Å and 1 C at 1.85 Å", "spin_on_each_atom": {"HSE06": 0.005, "DD-PBE0": 0.005, "r²SCAN": 0.001, "PBEsol": 0.006}, "spin_in_its_sphere_in_HSE06": {"s": -0.004, "p": -0.008, "d": 0.007}, "isotropic_a_MHz": {"HSE06": 34.3, "DD-PBE0": 34.2, "r²SCAN": 34.4, "PBEsol": 28.1}, "axial_b_MHz": {"HSE06": 1.16, "DD-PBE0": 1.16, "r²SCAN": 1.2, "PBEsol": 0.9}, "principal_values_in_HSE06_MHz": [36.6, 33.3, 32.9], "axis_of_b_in_HSE06": "-0.06 0.85 0.52"}, {"nucleus": "¹⁴N", "count": 1, "place_Å": "1.39 2.00 -0.03", "from_the_nearest_atom_with_the_most_spin_Å": 2.8, "neighbours": "3 Si at 1.72 to 1.74 Å", "spin_on_each_atom": {"HSE06": 0.026, "DD-PBE0": 0.026, "r²SCAN": 0.029, "PBEsol": 0.033}, "spin_in_its_sphere_in_HSE06": {"s": 0.003, "p": 0.017}, "isotropic_a_MHz": {"HSE06": 6.66, "DD-PBE0": 6.66, "r²SCAN": 7.23, "PBEsol": 6.0}, "core's_part_of_a_in_HSE06_MHz": -1.24, "axial_b_MHz": {"HSE06": 1.45, "DD-PBE0": 1.45, "r²SCAN": 1.66, "PBEsol": 1.72}, "principal_values_in_HSE06_MHz": [9.57, 5.23, 5.18], "axis_of_b_in_HSE06": "0.15 0.94 0.31", "quadrupole_coupling_eQVzz/h_MHz": {"HSE06": -2.12, "DD-PBE0": -2.13, "r²SCAN": -2.03, "PBEsol": -1.93}, "η_in_HSE06": 0.31}, {"nucleus": "²⁹Si", "count": 1, "place_Å": "-1.64 -4.16 -1.53", "from_the_nearest_atom_with_the_most_spin_Å": 4.47, "neighbours": "4 N at 1.72 to 1.75 Å", "spin_on_each_atom": {"HSE06": 0.003, "DD-PBE0": 0.003, "r²SCAN": 0.003, "PBEsol": 0.003}, "spin_in_its_sphere_in_HSE06": {"s": 0.001, "p": 0.002}, "isotropic_a_MHz": {"HSE06": -6.87, "DD-PBE0": -6.9, "r²SCAN": -7.23, "PBEsol": -6.61}, "axial_b_MHz": {"HSE06": -0.78, "DD-PBE0": -0.78, "r²SCAN": -0.8, "PBEsol": -0.74}, "principal_values_in_HSE06_MHz": [-8.43, -6.13, -6.06], "axis_of_b_in_HSE06": "0.10 0.99 0.04"}, {"nucleus": "¹⁴N", "count": 1, "place_Å": "1.37 1.99 -2.96", "from_the_nearest_atom_with_the_most_spin_Å": 2.89, "neighbours": "3 Si at 1.73 to 1.74 Å", "spin_on_each_atom": {"HSE06": 0.02, "DD-PBE0": 0.02, "r²SCAN": 0.022, "PBEsol": 0.025}, "spin_in_its_sphere_in_HSE06": {"s": 0.002, "p": 0.013}, "isotropic_a_MHz": {"HSE06": 4.34, "DD-PBE0": 4.34, "r²SCAN": 4.75, "PBEsol": 3.74}, "core's_part_of_a_in_HSE06_MHz": -0.94, "axial_b_MHz": {"HSE06": 1.14, "DD-PBE0": 1.14, "r²SCAN": 1.31, "PBEsol": 1.36}, "principal_values_in_HSE06_MHz": [6.62, 3.21, 3.18], "axis_of_b_in_HSE06": "0.12 0.92 -0.38", "quadrupole_coupling_eQVzz/h_MHz": {"HSE06": -2.29, "DD-PBE0": -2.29, "r²SCAN": -2.2, "PBEsol": -2.09}, "η_in_HSE06": 0.12}, {"nucleus": "¹⁴N", "count": 1, "place_Å": "-2.76 -0.41 -0.06", "from_the_nearest_atom_with_the_most_spin_Å": 3.09, "neighbours": "3 Si at 1.73 to 1.75 Å", "spin_on_each_atom": {"HSE06": 0.026, "DD-PBE0": 0.026, "r²SCAN": 0.028, "PBEsol": 0.033}, "spin_in_its_sphere_in_HSE06": {"s": 0.001, "p": 0.016}, "isotropic_a_MHz": {"HSE06": 3.02, "DD-PBE0": 3.0, "r²SCAN": 3.57, "PBEsol": 2.35}, "core's_part_of_a_in_HSE06_MHz": -1.26, "axial_b_MHz": {"HSE06": 1.43, "DD-PBE0": 1.43, "r²SCAN": 1.59, "PBEsol": 1.71}, "principal_values_in_HSE06_MHz": [5.87, 1.6, 1.58], "axis_of_b_in_HSE06": "0.96 0.09 -0.27", "quadrupole_coupling_eQVzz/h_MHz": {"HSE06": -2.14, "DD-PBE0": -2.15, "r²SCAN": -2.06, "PBEsol": -1.94}, "η_in_HSE06": 0.06}], "agreement_between_methods": {"about": "Each is against HSE06. The overlap is 1 − Σ|s − s′|/Σ(|s| + |s′|) over all atoms, and is 1 where their spins are the same. The counts and the mean are over the shells above that have a principal value of 5 MHz or more in HSE06, and the mean is of the changes' sizes, in the principal value whose axis lies nearest to that of HSE06's largest. DD-PBE0 has nearly HSE06's share of exact exchange in this host, so their agreement is little test.", "DD-PBE0": {"overlap_of_the_atoms'_spins": 1.0, "shells_with_the_same_sign_of_a": "8 of 8", "same_strongest_shell": true, "mean_change_in_the_largest_principal_value_percent": 0}, "r²SCAN": {"overlap_of_the_atoms'_spins": 0.97, "shells_with_the_same_sign_of_a": "8 of 8", "same_strongest_shell": true, "mean_change_in_the_largest_principal_value_percent": 9}, "PBEsol": {"overlap_of_the_atoms'_spins": 0.91, "shells_with_the_same_sign_of_a": "8 of 8", "same_strongest_shell": true, "mean_change_in_the_largest_principal_value_percent": 11}}, "host_crystal": {"space_group": "P6_3/m", "primitive_cell_Å": ["0.0000 0.0000 -2.9061", "3.8027 -6.5865 0.0000", "-7.6055 0.0000 0.0000"], "supercell_matrix": [[0, 2, 1], [0, 1, -1], [-4, -1, 0]], "nearest_image_Å": 13.2}, "run_times": ["a rough start in PBEsol or PBEsol+U, an HSE06 relaxation, and the couplings in HSE06 and then in the three other methods, in VASP (167 atoms): 3,327 s on 16 vCPUs (AMD EPYC)."]}